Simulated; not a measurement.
{"formula": "In2F3", "space_group": "C2/m", "property": "spin–orbit splittings at the band edges", "method": {"name": "r²SCAN with spin–orbit coupling", "program": "dft", "known_error": "In our tests on 11 semiconductors with no atom heavier than tellurium, r²SCAN's split-off energies were typically 5% under the measured ones (in Carrier and Wei, arXiv:cond-mat/0403409), while its gaps are usually too narrow, and its spin splittings have had only one test against measurement (Sakano et al., arXiv:1205.3005)."}, "notes": ["The bands, and so the gap, were made self-consistent with spin–orbit coupling, with no atom moved.", "The crystal has an inversion, which with time reversal keeps every level twofold, so no band's spins are split.", "Coordinates of k are in the reciprocal axes of the conventional cell.", "The remaining notes are on the crystal's structure and ground state.", "The gap of a halide in r²SCAN is typically 25 to 35% too narrow, by our tests."], "structure": {"cell": {"a": 15.227, "b": 4.276, "c": 5.999, "beta": 112.8}, "sites": [["In", "4i", 0.0349, 0, 0.2507], ["In", "4i", 0.2676, 0, 0.7979], ["F", "4i", 0.0874, 0, 0.6434], ["F", "4i", 0.1932, 0, 0.377], ["F", "4i", 0.438, 0, 0.6792]], "relaxed_in": "r²SCAN", "starting_structure": "a calculated one from the Alexandria database"}, "values": {"r²SCAN_gap_without_the_coupling_eV": 1.28, "r²SCAN_gap_with_the_coupling_eV": 1.27, "valence_top_at": "zone-boundary point k = (1, 0, 0)", "conduction_bottom_at": "zone-boundary point k = (0, 0, 0.5)", "valence_spin_splitting_meV": 0, "valence_spin_splitting_coefficient_α_eV_Å": 0, "conduction_spin_splitting_meV": 0, "conduction_spin_splitting_coefficient_α_eV_Å": 0}, "ground_state": {"method": "r²SCAN", "program": "dft", "energy_above_hull_meV_per_atom": 1, "magnetic_order": "none"}, "notes_on_the_results": {"notes": ["Without the coupling, neither edge is a threefold level that lies clear of the other bands, so no split-off energy is given."]}, "run_times": {"this_property": ["r²SCAN+SOC single point with band energies (10 atoms, 48 k-points, with a search for the band edges over many further k-points): 12 s on 16 vCPUs (AMD EPYC)."]}}